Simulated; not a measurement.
{"film": "Co", "face": "Co(0001)", "precursor": "Co(Me-amd)2", "co_reactants": ["Zn(C2H5)2"], "abbreviations": {"HMe-amd": "N,N'-dimethylacetamidine, C4H10N2", "Me-amd": "N,N'-dimethylacetamidinate, C4H9N2"}, "about": "A calculated cycle of thermal atomic layer deposition (ALD), in growth on one face of the film itself, so it says nothing of nucleation on another material. Its values are calculated, and use a measurement only where they say so. The precursor and the process may never have been tried, and volatility wasn't calculated. * marks an adsorbed species, (g) a gas and (s) a solid. Formulas show which atoms are joined, and no multiple bonds.", "caveat": "In rev-vdW-DF2's tests of this slab with Cl, CO and an adatom, a finer k-mesh than the energies' moved an energy of adsorption by up to 0.02 eV (1.2%), a wider cell (where the site was the same) by 0.01 eV (0.7%), and more held layers by 0.02 eV (0.9%), where the percentages are of those energies' mean size. r²SCAN+rVV10 makes the clean slab a stronger magnet than rev-vdW-DF2 does (1.80 μB an atom against 1.67), and can stand apart on it: counted from CH₄ and H₂, it puts a C atom 0.67 eV higher, against at most 0.13 on the pure metals without spin.", "series": ["Thermal ALD on Co(0001) with Zn(C2H5)2, in which the metal's precursor changes", "Thermal ALD on Co(0001) from Co(Me-amd)2, in which the co-reactant changes", "Thermal ALD from Co(Me-amd)2 and Zn(C2H5)2, in which the film or its face changes"], "conditions": "Co(Me-amd)2 at 10 Pa for 2 s, then Zn(C2H5)2 at 100 Pa for 10 s, each followed by 5 s in vacuum.", "method": {"slab": "The slab was cut from the crystal at rev-vdW-DF2's lattice (a = 2.478, c = 4.003 Å), and is 6.0 Å thick, with its lowest 50% of atoms held. It's a magnet in rev-vdW-DF2, with up to 1.7 μB on an atom, and the learned potentials that proposed its structures take no spin.", "dft": "Plane-wave PAW DFT in our DFT code. Each adsorbed fragment and each step was calculated alone on a slab about 11 to 14 Å wide. Learned potentials proposed poses and paths, and rev-vdW-DF2 gave the structures and the adsorbates' harmonic vibrations. r²SCAN+rVV10, optB88-vdW and RPBE are single points on those. optB88-vdW is close kin to rev-vdW-DF2, so their agreement shows little. RPBE has no dispersion, and can leave a molecule unbound on those structures, which acts as a false barrier to its landing, so its kinetics means little for bulky precursors.", "network": "The steps were listed by rule: the loss of each ligand, the scissions of small fragments, chosen transfers of H and of ligands, and the ways to volatile products. A step outside that list may be faster. A metal complex or silane that any of our cycles doses is taken only in the pose in which it lands, even where a step makes it on the face. Some have a form that is lower by 0.2 to about 2 eV, so such a step can be far too slow. A larger ligand breaks down only by the one or two routes that a rough search with the learned potential PET-MAD found easiest, and takes H in one order. That choice matters: for one Ru precursor, adding other cycles' carbon fragments cut the growth 7 to 600 times, and the precursor's own deposition thousands of times. The co-reactant by itself runs on all this cycle's steps, which depend on the precursor's ligands, so its own deposit, and whether growth counts as self-limited, can differ greatly between cycles on one face.", "rates": "Harmonic transition-state theory, on the adsorbates' own modes less a saddle's lowest, with those under 50 cm⁻¹ raised to that, and ideal gases with their full entropy. There's no tunnelling, and equivalent paths count once. Diffusion and a molecule's landing in its adsorbed state are assumed to have no barrier. An atom joins or leaves a solid, with no barrier, as a bare adatom. On a flat face a lone one usually lies well above the solid, so the last ligand may leave more easily at a real step or island. A metal atom can also do so with one of the face's O, as at a kink, and in a further run with one halogen. Either can give etching, which may or may not be real. Where DFT's layers of a compound film's own elements, or of Al or Zn, gather into islands, atoms also pass straight between those and the solids, which can speed etching as well as growth, though a step's values are a lone adatom's. Other atoms first have to leave theirs.", "simulation": "Our own mean-field rate equations, with 15 sites a nm² and nothing fitted to measurements, ran from the clean face for up to 100 cycles. Residues can go on building up for thousands, so even a growth that isn't marked as still changing may later fall, or stop. By-products never return, one with a metal, Si or B but no C or H leaves no faster than its vapour pressure in that functional allows (where it isn't also a reactant, and the calculated solids and 100 Pa of O2 can make it up; RPBE's is often many powers of ten above the others', and can give false etching), and the face keeps its structure. In a cycle, residues stay on top and block the face, and a solid that their chemical potentials favour is only noted. The precursor was also run by itself, on the steps that all its cycles on this face share, and once more with its metal's carbides, nitrides, oxides and phosphides free to grow and one atomic layer of the film within reach. Any carbon of its own can also become graphite, with no barrier, in a third such run, and in no other. In those three its own O, and its N except on a nitride, are crowded as its other fragments are. No other solid has a surface of its own, so the model can miss the growth of an oxide that ends a real window. The cycles ended sooner only where they repeated exactly, or were very slow to integrate. Any others are marked as still changing if their deposit varied by over 5% plus 0.005 atoms a nm² in the last 30, unless they swing. A swing's mean can depend on the time steps. Bare foreign adatoms that are under 1e-20 a site name no solid, unless the face also holds islands of them, or bare carbon chains.", "crowding": "A fragment's binding weakens as in DFT's layers of it, or of one with the same two or more atoms other than H, and steeply beyond the densest, which a small cell can make too sharp for a large ligand. Any other, and NH3, is raised by the layer's spreading pressure times its van der Waals footprint, and if it's volatile by at most its binding. Any attraction in DFT's layers is left out, unless single atoms gather into islands. A gas with a calculated vapour pressure counts as volatile above 1e-4 Pa, a sharp switch that can itself start or stop the growth. Only this cycle's own layers lend their curves, so another cycle on this face may crowd the same fragment differently. A molecule that may lie on top of the layer takes almost no room, so one that evaporates slowly can pile up past a layer. A metal complex's saddle is raised as its reactants are, and any other by the mean of its two sides. There are no hydrogen bonds between unlike species, so NH3 and H2O are hindered too much. In 5678 of our rev-vdW-DF2 calculations of a fragment or a saddle in a layer of another, made after this rule was chosen, the mean rise was 0.52 eV, and 0.80 eV by this rule, whose mean error was 0.50 eV (77% of the rises' mean size). 40% of those layers were of O, CO, Cl or F, and 75% on pure metals. A full layer can jam, since a step's products need their whole size in it, which can give a false lack of growth. Growth can be very sensitive to those sizes: making one residue 7% smaller cut one cycle's a hundredfold, and giving fragments that differ only in H their own sizes, in place of one, moved some onsets by over 200 K, in several functionals alike. The model also assumes that H crowds only H, that bare metal atoms crowd only each other, that a co-reactant's own O, N, halogen, Si, B, Al or Zn species crowd only each other (but for O beside a halide or oxide precursor), and that all the rest crowd each other. In DFT's layers those groups do crowd each other. The assumption stands in for a real layer's defects and for reactions on top of it, so the groups' amounts can add up to more than a real face holds. One further run has a single group. Where a layer was calculated in two cells, and its lone fragment binds more strongly in the wider one than in the narrower, that gain is left out, as is any smaller repulsion."}, "checks_against_measurements": ["This model missed our pass mark against published processes (70% of each outcome right, and temperatures within 50 K, better than guessing their median and 75% in order). So did an earlier version, whose cases guided its changes. It ran at its own doses, on flat faces, and is fitted to no case, but wasn't built blind to any. Growth counted, self-limited or not, at any temperature that the paper tried, unless one foreign solid stayed favoured. The figures are rev-vdW-DF2's. Its new cases are too few for a pass. Of 6 processes that grew the metal, it grew it in 3, but all of those are just old cases with one more dose. In 6 that grew an oxide or a nitride, it grew no metal, but nothing else either. For 7 precursors, its temperatures of decomposition were a mean 219 K from the published ones (42% of the absolute temperature; +162 K with its sign), or 120 K (23%; +40 K) if their carbon can become graphite, against 85 K for guessing their median. Many of the published ones are only upper bounds, and one is disputed. On the old cases, which are no test of the changes, it grew the metal in 19 of the 24 that did (RPBE in 4, and rev-vdW-DF2 in 2 if every adsorbate crowds every other), and wrongly in 3 of the 11 that didn't. It was off by 78 K (16%; +58 K) in 18 lowest reported temperatures of growth, against 47 K for guessing, and by 267 K (50%; +255 K) in 8 of decomposition, or 126 K (24%; +37 K) with graphite, against 86 K. Temperatures outside 50 to 650 °C count as those ends, and without graphite 9 of the 15 precursors didn't decompose below 650 °C. Most of the processes that grew the metal burn the ligands of Ru, Rh or Ir, and none confirms the model's growth from a chloride, or of a silicide or an aluminide.", "The model also missed our pass mark on published processes for Co, Cu, Ni, Pt, W and four nitrides, with no silicide or aluminide among them. They were listed beforehand, but the model was then changed after runs on closely related cycles, and a few weren't calculated. In rev-vdW-DF2 it grew the metal in 13 of 15 that did (7 if every adsorbate crowds every other, and 4 in RPBE), though two of those were only a Cu precursor's own decomposition. The count stayed at 13 until more of nitrogen's steps were added, which made it 14, but that came after these results had been seen, so the gain is no test. It grew the metal in just 2 of 12 more that had been set aside as poorer tests. It grew a conducting nitride in 2 of 10 that did, and only from 450 °C. Of 28 that gave an oxide, another nitride or nothing, it wrongly grew the conductor in 11 (4 with that crowding), and nothing in 14. With O₂ or O₃ as the only co-reactant, all 12 processes of Co, Cu, Ni and W really gave oxides, but it gave the metal in 7. It was off by a mean 122 K (23% of the absolute temperature; +89 K with its sign) in 11 lowest reported temperatures of growth, most of all on the nitrides, against 79 K for guessing their median. In 11 temperatures of decomposition, many only bounds and none on Cu or Ni, it was off by 264 K (51%; +264 K), or 135 K (26%; +84 K) with graphite, against 66 K. Those figures count as 650 °C the 2 that didn't grow below that, and the 7 that didn't decompose (1 with graphite).", "Against the tabulated enthalpies of 26 whole reactions of 12 precursors (halides, carbonyls and RuO₄), for each molecule of precursor, the mean absolute error was 1.57 eV (47% of the mean size) in rev-vdW-DF2, 1.59 (47%) in r²SCAN+rVV10, 1.94 (57%) in optB88-vdW and 1.76 (52%) in RPBE. Every one was too far uphill in every method, so the methods' spread doesn't show this error. VASP repeated three of them in all but RPBE, and was a further 0.05 to 0.36 eV uphill (2% to 13% of the error). In rev-vdW-DF2, 93 differences between them of over 0.3 eV (5.1 on average) were 15% off, and 95% had the right sign. So rev-vdW-DF2 missed our pass mark (0.5 eV and 15%). For 3 that burn two precursors' ligands, the mean absolute error was 5.53 eV (8.9% of the mean size) in rev-vdW-DF2, 4.46 (7.1%) in r²SCAN+rVV10, 5.67 (9.1%) in optB88-vdW and 4.88 (7.8%) in RPBE. So rev-vdW-DF2 missed our pass mark (the same).", "Against 15 barriers of small molecules on Ru, Rh, Ir and NiAl, derived from measurements (three are those of functionals that match molecular beams, one of them RPBE), the mean absolute error was 0.41 eV (46% of the mean size) in rev-vdW-DF2, 0.50 (55%) in r²SCAN+rVV10, 0.35 (39%) in optB88-vdW and 0.16 (18%) in RPBE. On average rev-vdW-DF2 put the 7 from the gas 0.56 eV (77%) too low, the 5 splittings on the surface 0.29 eV (31%) too low and the 3 recombinations 0.28 eV (22%) too high. In rev-vdW-DF2, 29 differences between them of over 0.2 eV (0.87 on average) were 58% off, and 86% had the right sign. So rev-vdW-DF2 missed our pass mark (0.2 eV and 25%, with differences under 50% off and 85% right in sign). RPBE met it. Trends between faces are barely tested. No measured case had a halogen, a precursor or a large ligand, or was on Mo or a silicide.", "Against 9 binding energies of H, O and small molecules on Ru, Rh and Ir, derived from measurements, the mean absolute error was 0.33 eV (29% of the mean size) in rev-vdW-DF2, 0.49 (43%) in r²SCAN+rVV10, 0.33 (29%) in optB88-vdW and 0.29 (25%) in RPBE. In rev-vdW-DF2, all of them were too strong. RPBE's error is mostly that of NH₃ and two alkanes, which it binds too weakly or not at all. In rev-vdW-DF2, 7 differences between them of over 0.2 eV (0.61 on average) were 25% off, and 100% had the right sign. So rev-vdW-DF2 missed our pass mark (0.2 eV and 25%, with differences under 50% off and 85% right in sign). Trends between faces are barely tested. No measured case had a halogen, a precursor or a large ligand, or was on Mo or a compound."], "this_network": {"fragments": 59, "steps": {"with a saddle": 86, "dropped, since a fragment of theirs falls apart by itself": 2, "left out for want of a value": 1}, "layers": 14, "left_out": ["CH3NH2* → CH3* + NH2*"]}, "how_steps_are_given": "Each functional's list is the reaction energy and the barrier (electronic, in eV), and log10 of the rate constant per second at 200, 300 and 400 °C. All are for the bare face, and count from reactants that lie apart, so crowding changes them. A rate is the constant times each reactant's coverage, and a landing's is for one site at its dose's pressure. The bonds and the prefactor are rev-vdW-DF2's, and the prefactor goes with the electronic barrier at 300 °C. The lists of fastest steps rank only scissions, chosen transfers and desorption, and not additions or most other reverse steps, which may be faster.", "cycle": {"simulation": "rev-vdW-DF2's at 400 °C", "outcome": "no growth of Co, with solid C favoured", "route": "A closed route for one unit of film, which doesn't run at any useful rate. It's pieced together from the commonest steps in any of that simulation's cycles, with a preference for taking up a co-reactant and for ordinary by-products.", "net": {"reaction": "Co(Me-amd)2(g) + 4 Zn(C2H5)2(g) → Co(s) + 4 Zn(g) + 10 C2H4(g) + 4 HCN(g) + 7 H2(g)", "electronic energy, and free energy at 200, 300 and 400 °C with each gas at 1 bar, in eV": {"rev-vdW-DF2": [15.17, 0.46, -2.15, -4.75], "r²SCAN+rVV10": [18.48, 3.77, 1.16, -1.44], "optB88-vdW": [14.56, -0.15, -2.76, -5.36], "RPBE": [12.64, -2.07, -4.68, -7.28]}, "agreement": "The functionals disagree on the sign at 300 °C, where they differ by up to 5.84 eV, or 217% of its mean size.", "by_other_methods": {"about": "Enthalpy at 298 K, partly from measurement. The gases and the solid's free atoms are in each method, in Gaussians, with rev-vdW-DF2's vibrations. The atoms condense by their elements' measured enthalpies of sublimation (CRC Handbook, 2000), and a compound forms from its elements in rev-vdW-DF2. It has no spin–orbit coupling, whose lowering of a heavy atom would put deposition further downhill. No rate or simulation uses it. Against the tabulated enthalpies of 12 reductions of gaseous halides and oxides by H₂, the mean absolute error was 0.46 eV (20% of the mean size) in ωB97M-V, 0.55 (23%) in ωB97M(2) and 0.35 (15%) in CCSD(T). So ωB97M-V missed our pass mark (0.5 eV and 15%). On the 26 reactions by which the slabs' methods were checked, the mean absolute error was 0.72 eV (21% of the mean size) in ωB97M-V, 0.85 (25%) in ωB97M(2) and 0.32 (9.4%) in CCSD(T). On the 3 that burn ligands, the mean absolute error was 1.68 eV (2.7% of the mean size) in ωB97M-V, 1.68 (2.7%) in ωB97M(2) and 0.32 (2.1%) in CCSD(T) (on the 1 that gave a value). No scored case had Rh or Ir. The double hybrid ωB97M(2) can break down on Ni and Co complexes: it gives 4.0 eV for Ni(CO)4 → Ni + 4 CO, over twice CCSD(T)'s 1.9. No scored case had Co.", "enthalpy_at_25_°C_eV": {"ωB97M-V": 13.55, "ωB97M(2)": 13.86}}}, "doses": [{"dose": "Co(Me-amd)2", "sum": "Co(Me-amd)2(g) → Co(s) + 4 HCN(g) + 7 H2(g) + 4 C*", "steps": [{"step": "Co(Me-amd)2(g) → Co(Me-amd)2*", "rev-vdW-DF2": [-3.46, 0.0, 3.7, 3.7, 3.7], "r²SCAN+rVV10": [-3.56, 0.0, 3.7, 3.7, 3.7], "optB88-vdW": [-3.42, 0.0, 3.7, 3.7, 3.7], "RPBE": [0.11, 0.11, -9.7, -9.4, -9.1]}, {"step": "Co(Me-amd)2* → Co(CH3NC(CH3)NCH2)(Me-amd)* + H*", "rev-vdW-DF2": [-0.06, 0.66, 7.4, 8.3, 9.0], "r²SCAN+rVV10": [0.13, 0.83, 5.5, 6.8, 7.7], "optB88-vdW": [0.06, 0.78, 6.1, 7.3, 8.1], "RPBE": [0.32, 1.0, 3.8, 5.4, 6.5], "bonds_at_the_saddle": "C–H 1.49 Å", "log10_prefactor": 14.2}, {"step": "Co(CH3NC(CH3)NCH2)(Me-amd)* → Co(Me-amd)* + CH3NC(CH3)NCH2*", "rev-vdW-DF2": [0.12, 0.94, 4.4, 6.2, 7.4], "r²SCAN+rVV10": [-0.26, 0.5, 9.1, 10.0, 10.7], "optB88-vdW": [0.0, 0.89, 4.9, 6.6, 7.7], "RPBE": [-0.83, 0.72, 6.8, 8.1, 9.1], "bonds_at_the_saddle": "Co–N 3.36 Å", "log10_prefactor": 14.4}, {"step": "Co(Me-amd)* → Co* + Me-amd*", "rev-vdW-DF2": [0.01, 0.22, 10.8, 11.1, 11.4], "r²SCAN+rVV10": [-0.04, 0.31, 9.8, 10.4, 10.8], "optB88-vdW": [0.03, 0.2, 11.0, 11.3, 11.6], "RPBE": [0.01, 0.17, 11.2, 11.5, 11.7], "bonds_at_the_saddle": "Co–N 2.85 Å", "log10_prefactor": 13.1}, {"step": "Me-amd* → CH3NC(CH3)NCH2* + H*", "rev-vdW-DF2": [-0.08, 0.61, 8.0, 8.9, 9.5], "r²SCAN+rVV10": [0.13, 0.75, 6.4, 7.6, 8.4], "optB88-vdW": [-0.01, 0.71, 6.9, 8.0, 8.8], "RPBE": [0.08, 0.76, 6.4, 7.5, 8.4], "bonds_at_the_saddle": "C–H 1.53 Å", "log10_prefactor": 14.2}, {"step": "CH3NC(CH3)NCH2* → CH3NC(CH3)NCH* + H*", "times": "2", "rev-vdW-DF2": [-0.24, 0.3, 11.1, 11.5, 11.8], "r²SCAN+rVV10": [-0.26, 0.26, 11.6, 11.9, 12.1], "optB88-vdW": [-0.15, 0.42, 9.9, 10.5, 10.9], "RPBE": [-0.13, 0.43, 9.8, 10.4, 10.8], "bonds_at_the_saddle": "C–H 1.58 Å", "log10_prefactor": 14.2}, {"step": "CH3NC(CH3)NCH* → CH3NC(CH3)NC* + H*", "times": "2", "rev-vdW-DF2": [-0.18, 1.0, 3.0, 4.6, 5.7], "r²SCAN+rVV10": [-0.09, 1.31, -0.3, 1.9, 3.4], "optB88-vdW": [-0.19, 1.11, 1.9, 3.7, 4.9], "RPBE": [-0.34, 1.42, -1.4, 0.9, 2.6], "bonds_at_the_saddle": "C–H 1.62 Å", "log10_prefactor": 13.4}, {"step": "CH3NC(CH3)NC* → CH2NC(CH3)NC* + H*", "times": "2", "rev-vdW-DF2": [0.01, 0.74, 5.8, 7.0, 7.8], "r²SCAN+rVV10": [-0.23, 0.78, 5.4, 6.6, 7.5], "optB88-vdW": [0.17, 0.86, 4.5, 5.9, 6.8], "RPBE": [0.43, 0.99, 3.1, 4.7, 5.8], "bonds_at_the_saddle": "C–H 1.54 Å", "log10_prefactor": 13.5}, {"step": "CH2NC(CH3)NC* → CHNC(CH3)NC* + H*", "times": "2", "rev-vdW-DF2": [-0.24, 0.38, 10.2, 10.7, 11.1], "r²SCAN+rVV10": [0.02, 0.54, 8.5, 9.3, 9.9], "optB88-vdW": [-0.21, 0.42, 9.7, 10.3, 10.8], "RPBE": [-0.25, 0.46, 9.3, 10.0, 10.5], "bonds_at_the_saddle": "C–H 1.59 Å", "log10_prefactor": 14.0}, {"step": "CHNC(CH3)NC* → CNC(CH3)NC* + H*", "times": "2", "rev-vdW-DF2": [-0.55, 0.23, 12.5, 12.8, 13.0], "r²SCAN+rVV10": [-0.6, 0.12, 13.0, 13.1, 13.1], "optB88-vdW": [-0.53, 0.27, 12.1, 12.4, 12.7], "RPBE": [-0.7, 0.07, 13.0, 13.1, 13.1], "bonds_at_the_saddle": "C–H 1.39 Å", "log10_prefactor": 14.8}, {"step": "CNC(CH3)NC* → CNC(CH2)NC* + H*", "times": "2", "rev-vdW-DF2": [0.61, 1.38, -1.5, 0.8, 2.4], "r²SCAN+rVV10": [0.6, 1.53, -3.1, -0.5, 1.3], "optB88-vdW": [0.64, 1.55, -3.3, -0.7, 1.1], "RPBE": [0.74, 2.1, -9.2, -5.5, -3.0], "bonds_at_the_saddle": "C–H 1.53 Å", "log10_prefactor": 13.0}, {"step": "CNC(CH2)NC* → CH2CNC* + CN*", "times": "2", "rev-vdW-DF2": [0.28, 1.16, 0.7, 2.7, 4.1], "r²SCAN+rVV10": [0.17, 1.3, -0.8, 1.5, 3.1], "optB88-vdW": [0.38, 1.28, -0.6, 1.7, 3.2], "RPBE": [0.86, 1.76, -5.8, -2.6, -0.4], "bonds_at_the_saddle": "N–C 1.98 Å", "log10_prefactor": 12.9}, {"step": "CH2CNC* → CH2C* + CN*", "times": "2", "rev-vdW-DF2": [-0.82, 0.32, 10.4, 11.0, 11.4], "r²SCAN+rVV10": [-1.02, 0.19, 11.8, 12.2, 12.4], "optB88-vdW": [-0.85, 0.3, 10.6, 11.2, 11.6], "RPBE": [-0.83, 0.27, 11.0, 11.5, 11.8], "bonds_at_the_saddle": "N–C 1.78 Å", "log10_prefactor": 13.9}, {"step": "CH2C* → CHC* + H*", "times": "2", "rev-vdW-DF2": [-0.21, 0.66, 7.3, 8.3, 8.9], "r²SCAN+rVV10": [-0.42, 0.54, 8.5, 9.3, 9.8], "optB88-vdW": [-0.1, 0.79, 5.9, 7.1, 8.0], "RPBE": [-0.03, 0.85, 5.3, 6.6, 7.5], "bonds_at_the_saddle": "C–H 1.37 Å", "log10_prefactor": 14.0}, {"step": "CHC* → C2* + H*", "times": "2", "rev-vdW-DF2": [0.48, 1.22, 1.7, 3.8, 5.3], "r²SCAN+rVV10": [0.34, 1.28, 1.1, 3.3, 4.9], "optB88-vdW": [0.49, 1.25, 1.4, 3.5, 5.1], "RPBE": [0.53, 1.31, 0.8, 3.1, 4.7], "bonds_at_the_saddle": "C–H 1.69 Å", "log10_prefactor": 14.6}, {"step": "CN* + H* → HCN*", "times": "4", "rev-vdW-DF2": [-0.03, 0.89, 4.2, 5.9, 7.0], "r²SCAN+rVV10": [0.04, 1.07, 2.4, 4.3, 5.7], "optB88-vdW": [-0.03, 0.91, 4.0, 5.7, 6.9], "RPBE": [-0.04, 0.91, 4.0, 5.7, 6.9], "bonds_at_the_saddle": "C–H 1.60 Å", "log10_prefactor": 13.7}, {"step": "HCN* → HCN(g)", "times": "4", "rev-vdW-DF2": [1.91, 1.91, -3.1, 0.4, 2.8], "r²SCAN+rVV10": [2.08, 2.08, -4.9, -1.1, 1.5], "optB88-vdW": [1.76, 1.76, -1.4, 1.7, 3.9], "RPBE": [1.01, 1.01, 6.5, 8.3, 9.5], "log10_prefactor": 17.2}, {"step": "C2* → 2 C*", "times": "2", "rev-vdW-DF2": [0.29, 1.45, -2.0, 0.7, 2.5], "r²SCAN+rVV10": [1.29, 2.15, -9.4, -5.5, -2.7], "optB88-vdW": [0.31, 1.49, -2.4, 0.3, 2.2], "RPBE": [0.58, 1.64, -4.0, -1.0, 1.1], "bonds_at_the_saddle": "C–C 1.90 Å", "log10_prefactor": 13.4}, {"step": "2 H* → H2*, with no saddle by assumption", "times": "7", "note": "Many starts of H2* fell apart as they relaxed on the learned potential PET-MAD, so the simulation lets it split and rejoin with no saddle, beside any path that has one. DFT didn't test that.", "reaction_energy_eV": {"rev-vdW-DF2": 0.81, "r²SCAN+rVV10": 0.94, "optB88-vdW": 0.78, "RPBE": 0.78}}, {"step": "H2* → H2(g)", "times": "7", "rev-vdW-DF2": [0.29, 0.29, 11.6, 12.0, 12.3], "r²SCAN+rVV10": [0.34, 0.34, 11.0, 11.6, 11.9], "optB88-vdW": [0.22, 0.22, 12.4, 12.7, 12.9], "RPBE": [0.02, 0.02, 13.0, 13.1, 13.1], "log10_prefactor": 14.6}, {"step": "Co* → Co(s)", "reaction_energy_eV": {"rev-vdW-DF2": -1.03, "r²SCAN+rVV10": -0.95, "optB88-vdW": -0.98, "RPBE": -0.94}}]}, {"dose": "Zn(C2H5)2", "sum": "4 Zn(C2H5)2(g) + 4 C* → 4 Zn(g) + 10 C2H4(g)", "steps": [{"step": "Zn(C2H5)2(g) → Zn(C2H5)* + C2H5*", "times": "4", "note": "No minimum was found for Zn(C2H5)2*, whose pieces stand for it.", "rev-vdW-DF2": [-1.97, 0.0, 4.9, 4.8, 4.8], "r²SCAN+rVV10": [-2.35, 0.0, 4.9, 4.8, 4.8], "optB88-vdW": [-1.9, 0.0, 4.9, 4.8, 4.8], "RPBE": [-0.66, 0.0, 4.9, 4.8, 4.8]}, {"step": "Zn(C2H5)* → Zn* + C2H5*", "times": "4", "rev-vdW-DF2": [-0.06, 0.78, 4.0, 5.3, 6.3], "r²SCAN+rVV10": [-0.12, 0.82, 3.5, 5.0, 6.0], "optB88-vdW": [0.07, 0.82, 3.6, 5.0, 6.0], "RPBE": [0.64, 1.28, -1.4, 0.9, 2.5], "bonds_at_the_saddle": "Zn–C 2.17 Å", "log10_prefactor": 12.2}, {"step": "C2H5* → C2H4* + H*", "times": "8", "rev-vdW-DF2": [-0.35, 0.17, 11.8, 11.9, 12.1], "r²SCAN+rVV10": [-0.27, 0.26, 10.8, 11.2, 11.4], "optB88-vdW": [-0.32, 0.23, 11.2, 11.4, 11.6], "RPBE": [-0.24, 0.28, 10.7, 11.0, 11.3], "bonds_at_the_saddle": "C–H 1.47 Å", "log10_prefactor": 13.4}, {"step": "C* + H* → CH*", "times": "2", "rev-vdW-DF2": [-0.28, 0.75, 5.6, 7.0, 8.0], "r²SCAN+rVV10": [-0.4, 0.82, 4.9, 6.4, 7.5], "optB88-vdW": [-0.33, 0.76, 5.5, 7.0, 8.0], "RPBE": [-0.44, 0.75, 5.6, 7.0, 8.0], "bonds_at_the_saddle": "C–H 1.66 Å", "log10_prefactor": 13.7}, {"step": "CH* + C* → CHC*", "times": "2", "rev-vdW-DF2": [-0.49, 0.87, 3.9, 5.5, 6.7], "r²SCAN+rVV10": [-1.23, 0.61, 6.6, 7.8, 8.6], "optB88-vdW": [-0.47, 0.9, 3.6, 5.3, 6.5], "RPBE": [-0.66, 0.82, 4.4, 6.0, 7.0], "bonds_at_the_saddle": "C–C 1.91 Å", "log10_prefactor": 13.1}, {"step": "CHC* + H* → CH2C*", "times": "2", "rev-vdW-DF2": [0.21, 0.86, 4.0, 5.7, 6.8], "r²SCAN+rVV10": [0.42, 0.95, 3.1, 4.8, 6.1], "optB88-vdW": [0.1, 0.89, 3.8, 5.5, 6.6], "RPBE": [0.03, 0.87, 3.9, 5.6, 6.7], "bonds_at_the_saddle": "C–H 1.37 Å", "log10_prefactor": 13.2}, {"step": "CH2C* + H* → CH2CH*", "times": "2", "rev-vdW-DF2": [0.31, 0.54, 7.5, 8.5, 9.2], "r²SCAN+rVV10": [0.21, 0.62, 6.6, 7.8, 8.6], "optB88-vdW": [0.3, 0.56, 7.3, 8.3, 9.1], "RPBE": [0.27, 0.56, 7.3, 8.4, 9.1], "bonds_at_the_saddle": "C–H 1.60 Å", "log10_prefactor": 13.3}, {"step": "CH2CH* + H* → C2H4*", "times": "2", "rev-vdW-DF2": [-0.03, 0.49, 7.9, 8.9, 9.5], "r²SCAN+rVV10": [-0.16, 0.5, 7.9, 8.8, 9.5], "optB88-vdW": [-0.08, 0.53, 7.5, 8.5, 9.2], "RPBE": [-0.15, 0.53, 7.4, 8.5, 9.2], "bonds_at_the_saddle": "C–H 1.67 Å", "log10_prefactor": 13.2}, {"step": "C2H4* → C2H4(g)", "times": "10", "rev-vdW-DF2": [1.15, 1.15, 4.5, 6.6, 8.0], "r²SCAN+rVV10": [1.33, 1.33, 2.7, 5.1, 6.7], "optB88-vdW": [1.04, 1.04, 5.7, 7.6, 8.9], "RPBE": [0.28, 0.28, 13.0, 13.1, 13.1], "log10_prefactor": 16.7}, {"step": "Zn* → Zn(g)", "times": "4", "rev-vdW-DF2": [1.39, 1.39, -0.8, 1.7, 3.4], "r²SCAN+rVV10": [1.75, 1.75, -4.6, -1.5, 0.8], "optB88-vdW": [1.36, 1.36, -0.4, 2.0, 3.7], "RPBE": [0.95, 0.95, 3.9, 5.6, 6.8], "log10_prefactor": 14.0}]}]}, "competing_reactions": {"fastest_steps_of_each_reactant_and_ligand": {"Co(Me-amd)2*": [{"step": "Co(Me-amd)2* → Co(CH3NC(CH3)NCH2)(Me-amd)* + H*", "values": "as above"}, {"step": "Co(Me-amd)2* → Co(Me-amd)* + Me-amd*", "rev-vdW-DF2": [0.13, 1.0, 4.1, 5.9, 7.2], "r²SCAN+rVV10": [-0.25, 0.67, 7.6, 8.8, 9.6], "optB88-vdW": [0.07, 0.94, 4.6, 6.4, 7.6], "RPBE": [-0.59, 0.7, 7.3, 8.5, 9.4], "bonds_at_the_saddle": "Co–N 2.70 Å", "log10_prefactor": 14.7}, {"step": "Co(Me-amd)2* + H* → Co(Me-amd)* + HMe-amd*", "rev-vdW-DF2": [0.54, 1.95, -5.2, -1.6, 0.9], "r²SCAN+rVV10": [0.25, 1.79, -3.4, -0.2, 2.1], "optB88-vdW": [0.5, 1.93, -4.9, -1.4, 1.1], "RPBE": [-0.04, 1.48, -0.2, 2.5, 4.4], "bonds_at_the_saddle": "Co–N 3.67 Å, N–H 1.38 Å", "log10_prefactor": 15.6}, {"step": "Co(Me-amd)2* → Co(Me-amd)2(g)", "rev-vdW-DF2": [3.46, 3.46, -11.6, -5.3, -0.8], "r²SCAN+rVV10": [3.56, 3.56, -12.6, -6.1, -1.6], "optB88-vdW": [3.42, 3.42, -11.2, -4.9, -0.5], "RPBE": [-0.11, 0.0, 13.0, 13.1, 13.1], "log10_prefactor": 25.2}], "Me-amd*": [{"step": "Me-amd* → CH3NC(CH3)NCH2* + H*", "values": "as above"}], "C2H5*": [{"step": "C2H5* → C2H4* + H*", "values": "as above"}, {"step": "C2H5* → CH3CH* + H*", "rev-vdW-DF2": [-0.19, 0.42, 9.7, 10.4, 10.8], "r²SCAN+rVV10": [0.13, 0.72, 6.6, 7.8, 8.6], "optB88-vdW": [-0.16, 0.45, 9.5, 10.1, 10.6], "RPBE": [-0.16, 0.45, 9.5, 10.2, 10.7], "bonds_at_the_saddle": "C–H 1.62 Å", "log10_prefactor": 14.1}, {"step": "C2H5* → CH2* + CH3*", "rev-vdW-DF2": [0.04, 1.04, 3.1, 4.9, 6.2], "r²SCAN+rVV10": [0.28, 1.31, 0.2, 2.5, 4.2], "optB88-vdW": [0.09, 1.03, 3.2, 5.0, 6.3], "RPBE": [0.23, 1.11, 2.3, 4.3, 5.7], "bonds_at_the_saddle": "C–C 2.05 Å", "log10_prefactor": 14.0}]}, "the_precursor_alone": {"about": "One dose and purge of the precursor on the clean face at 400 °C, in rev-vdW-DF2's simulation.", "gases_given_off_less_taken_up_per_nm2": {"H2(g)": 25, "HCN(g)": 14, "Co(Me-amd)2(g)": -3.5}, "left_on_each_nm2": {"C*": 14, "C2*": 0.052}, "one_of_its_routes": "Co(Me-amd)2(g) → Co(s) + 4 HCN(g) + 7 H2(g) + 4 C*", "steps": [{"step": "Co(Me-amd)2(g) → Co(Me-amd)2*", "values": "as above"}, {"step": "Co(Me-amd)2* → Co(CH3NC(CH3)NCH2)(Me-amd)* + H*", "values": "as above"}, {"step": "Co(CH3NC(CH3)NCH2)(Me-amd)* → Co(Me-amd)* + CH3NC(CH3)NCH2*", "values": "as above"}, {"step": "Co(Me-amd)* → Co* + Me-amd*", "values": "as above"}, {"step": "Me-amd* → CH3NC(CH3)NCH2* + H*", "values": "as above"}, {"step": "CH3NC(CH3)NCH2* → CH3NC(CH3)NCH* + H*", "times": "2", "values": "as above"}, {"step": "CH3NC(CH3)NCH* → CH3NC(CH3)NC* + H*", "times": "2", "values": "as above"}, {"step": "CH3NC(CH3)NC* → CH2NC(CH3)NC* + H*", "times": "2", "values": "as above"}, {"step": "CH2NC(CH3)NC* → CHNC(CH3)NC* + H*", "times": "2", "values": "as above"}, {"step": "CHNC(CH3)NC* → CNC(CH3)NC* + H*", "times": "2", "values": "as above"}, {"step": "CNC(CH3)NC* → CNC(CH2)NC* + H*", "times": "2", "values": "as above"}, {"step": "CNC(CH2)NC* → CH2CNC* + CN*", "times": "2", "values": "as above"}, {"step": "CH2CNC* → CH2C* + CN*", "times": "2", "values": "as above"}, {"step": "CH2C* → CHC* + H*", "times": "2", "values": "as above"}, {"step": "CHC* → CH* + C*", "times": "2", "rev-vdW-DF2": [0.49, 1.36, -1.0, 1.4, 3.2], "r²SCAN+rVV10": [1.23, 1.84, -6.2, -2.9, -0.5], "optB88-vdW": [0.47, 1.36, -1.1, 1.3, 3.1], "RPBE": [0.66, 1.48, -2.4, 0.3, 2.2], "bonds_at_the_saddle": "C–C 1.91 Å", "log10_prefactor": 13.3}, {"step": "CH* → C* + H*", "times": "2", "rev-vdW-DF2": [0.28, 1.03, 3.3, 5.1, 6.3], "r²SCAN+rVV10": [0.4, 1.22, 1.3, 3.4, 4.9], "optB88-vdW": [0.33, 1.09, 2.7, 4.5, 5.9], "RPBE": [0.44, 1.2, 1.6, 3.6, 5.1], "bonds_at_the_saddle": "C–H 1.66 Å", "log10_prefactor": 14.2}, {"step": "CN* + H* → HCN*", "times": "4", "values": "as above"}, {"step": "HCN* → HCN(g)", "times": "4", "values": "as above"}, {"step": "2 H* → H2*, with no saddle by assumption", "times": "7", "values": "as above"}, {"step": "H2* → H2(g)", "times": "7", "values": "as above"}, {"step": "Co* → Co(s)", "values": "as above"}]}, "by_thermodynamics": {"about": "Each reactant's most favourable overall reaction by itself or with the film, whatever its rate, among the calculated solids and this network's gases, by rev-vdW-DF2's free energy at 300 °C.", "Co(Me-amd)2": {"reaction": "Co(Me-amd)2(g) → Co(s) + 7/2 C(s) + 2 N2(g) + 9/2 CH4(g)", "electronic energy, and free energy at 200, 300 and 400 °C with each gas at 1 bar, in eV": {"rev-vdW-DF2": [-3.82, -7.5, -8.17, -8.82], "r²SCAN+rVV10": [-3.8, -7.48, -8.15, -8.8], "optB88-vdW": [-3.9, -7.58, -8.25, -8.9], "RPBE": [-4.54, -8.22, -8.89, -9.55]}, "agreement": "The functionals agree on the sign at 300 °C, where they differ by up to 0.74 eV, or 9% of its mean size."}, "Zn(C2H5)2": {"reaction": "2/11 Co(s) + Zn(C2H5)2(g) → 1/11 Co2Zn11(s) + 3/2 C(s) + 5/2 CH4(g)", "electronic energy, and free energy at 200, 300 and 400 °C with each gas at 1 bar, in eV": {"rev-vdW-DF2": [-2.37, -3.13, -3.27, -3.4], "r²SCAN+rVV10": [-2.57, -3.33, -3.47, -3.6], "optB88-vdW": [-2.36, -3.12, -3.26, -3.39], "RPBE": [-1.93, -2.69, -2.83, -2.96]}, "agreement": "The functionals agree on the sign at 300 °C, where they differ by up to 0.64 eV, or 20% of its mean size."}}, "decomposition_in_the_gas": {"method": "Single points in Gaussian bases in our DFT code, on PBE0-D3(BJ) structures, for the single steps that a search with the learned potential OrbMol-v2 found likeliest. Saddles have transition-state theory's rates, and bonds that break without one a ceiling, from rejoining at every collision. The rates are for 10 Pa of the vapour in 100 Pa of N2, and are forward ones alone, so less is lost where the products rejoin. Surfaces, chains and routes of several steps aren't counted, and can be far faster. Against 5 measured rates of silanes' and aluminium alkyls' eliminations at high pressure, the rates were off by a mean factor of 18.1 in ωB97M-V, 19.8 in PBE0-D3(BJ) and 86.0 in r²SCAN-D4. As free-energy barriers, in ωB97M-V, 8 differences between them of over 0.2 eV (0.68 on average) were 29% off, and 100% had the right sign. So ωB97M-V missed our pass mark (tenfold, with differences under 50% off and 85% right in sign). No transition metal's rate was checked, nor the slowing at low pressure. These rates aren't in the simulation.", "Co(Me-amd)2": {"fastest_at_400_°C": "Co(Me-amd)2 → CoH(Me-amd) + CH3NC(CH3)NCH2", "log10 of a ceiling on the calculated channels' forward rate per second at 200, 300 and 400 °C": {"ωB97M-V": [-8.4, -3.3, 0.2], "PBE0-D3(BJ)": [-9.8, -4.4, -0.7], "r²SCAN-D4": [-8.3, -3.6, -0.1], "ωB97M(2)": [-9.2, -4.0, -0.3]}}, "Zn(C2H5)2": {"fastest_at_400_°C": "Zn(C2H5)2 → Zn(C2H5) + C2H5", "doubts": ["The total lacks Zn(C2H5)2 → Zn(CH3CH) + C2H6, which has no rate but may be faster."], "log10 of a ceiling on the calculated channels' forward rate per second at 200, 300 and 400 °C": {"ωB97M-V": [-8.5, -4.7, -1.7], "PBE0-D3(BJ)": [-8.0, -4.0, -0.7], "r²SCAN-D4": [-6.4, -2.9, 0.0], "ωB97M(2)": [-8.7, -5.0, -2.1], "CCSD(T)": [-8.4, -4.7, -2.1]}}}}, "simulated_growth": {"about": "Simulated every 25 °C. Growth is the metal's atoms a nm² in the last cycle, and counts from 0.15. It's unlimited, as in chemical vapour deposition, if it's over 30 or if a dose of the precursor by itself still deposits over a quarter as much after 200 to 1,900 s of it, on the shared steps, which lack any traps or routes that this cycle's add. That deposit may then still be changing, by tenfold or more. What one reactant deposits otherwise is named at about that share, and etching is a net loss of the metal. Such rates assume an endless supply of gas. Self-limited growth needn't be saturated, since the cycle may clear the residues that stop a reactant by itself. A window is where growth is self-limited, the metal's share of the deposit is within 9 at.% of the film's, the precursor doesn't go on depositing with its residues, and no foreign solid is named. One is named only if it's favoured at the end of every dose (in unlimited growth, of the precursor's), among the elements and the incomplete set of compounds, nearly all binary, that were calculated. The face also has to hold over one atom a nm² of each of its foreign elements, even if only in whole ligands, so a solid may be favoured within a window too. Of several, the one that gains most for each of its atoms is named, though another may be more stable. All four functionals put every checked deposition from a halide, a carbonyl or RuO4 too far uphill, by about half of its enthalpy's mean size, so a lack of growth, or etching, may be false even where they agree.", "doubt": "The precursor's carbon has no sink in the model's main runs, so any that stays shuts the face, and limits the growth by assumption. A lack of deposition by the precursor alone, or a window's upper end, is therefore no sign that it's stable. In the other limit, if its carbon can also become graphite with no barrier, which may be too easy, the precursor alone first goes on depositing at 250 °C in rev-vdW-DF2. Only bare C atoms and chains become graphite, so any other fragments can jam the face, and delay that by over 100 K. In rev-vdW-DF2 the equations couldn't be integrated at some temperatures up to 400 °C, which count as giving no growth. Zn leaves as fast as its vapour pressure in the model allows at 50 to 125 °C in rev-vdW-DF2; 200 to 650 °C in r²SCAN+rVV10; 50 to 125 °C in optB88-vdW. That rate is an upper bound, and the pressure can be several powers of ten off, so any etching, onset or end of growth there is unsure. Each functional takes free Co(Me-amd)2 at its own lowest spin, with 1 unpaired electron in rev-vdW-DF2, but 3 in r²SCAN+rVV10. On the face they all began from rev-vdW-DF2's spin, so one that favours another may bind it too weakly, by up to several tenths of an eV. Near or below the simulated amounts of C*, DFT's layers rebuild the face or react, so their saturation is unsure, and a real face may go on reacting.", "rev-vdW-DF2": {"outcomes": {"50 to 75 °C": "the cycles deposit an excess of the co-reactant's metal, with solid C favoured; the co-reactant by itself, from the clean face, goes on depositing its own metal", "100 °C": "no growth of Co, with solid C favoured", "125 °C": "the cycles deposit an excess of the co-reactant's metal, with solid C favoured; the co-reactant by itself, from the clean face, goes on depositing its own metal", "150 °C": "no growth of Co, with solid C favoured; the co-reactant by itself, from the clean face, goes on depositing its own metal", "175 °C": "the equations couldn't be integrated", "200 to 650 °C": "no growth of Co, with solid C favoured"}, "°C": [100, 150, 200, 250, 300, 350, 400], "Co in a cycle": [0, 0, 0, 0, 0, 0, 0], "Co from the precursor alone, with no sink for its carbon": [0, 0, 0, 0, 0, 0, 0], "Co from the precursor alone, if its residues can form solids, and its carbon graphite, with no barrier": [0, 0, 0, 0.4, 1.8, 12, 78], "atoms from Zn(C2H5)2 alone, in one dose after a long exposure of the clean face": [0, 2500, 0, 0, 0, 0, 0], "still_changing_in_the_last_cycle": "75 °C", "C left in broken ligands by its first dose": [12, 12, 12, 11, 9.8, 14, 14], "at_400_°C_where_the_cycles_give_no_growth": {"left_on_each_nm2": {"C*": 14}, "most_limiting_step": "C2H5* → C2H4* + H*, in the dose and purge of Zn(C2H5)2. Its barrier on the bare face is 0.17 eV. Made ten times faster both ways, it raises the growth a few cycles later from 1.2e-07 to 0.06, the most of 41 tried that pile up no residue. Over the last 20 of 200 more cycles the mean growth is 0.06 with that haste, and 1.2e-07 without."}}, "r²SCAN+rVV10": {"outcomes": {"50 °C": "growth, off the film's composition, with solid C favoured; the co-reactant by itself, from the clean face, goes on depositing its own metal", "75 to 625 °C": "the cycles deposit an excess of the co-reactant's metal, with solid C favoured; the co-reactant by itself, from the clean face, goes on depositing its own metal", "650 °C": "no growth of Co, with solid C favoured"}, "°C": [100, 150, 200, 250, 300, 350, 400], "Co in a cycle": [0, 0, 0, 0, 0.019, 0.011, 0.013], "Zn in a cycle": [910, 15000, 140000, 420000, 1800000, 3600000, 6300000], "Co from the precursor alone, with no sink for its carbon": [0.0061, 0, 0, 0, 0, 0, 0], "Co from the precursor alone, if its residues can form solids, and its carbon graphite, with no barrier": [0.0061, 0, 0, 0.0067, 0.32, 2.2, 9.3], "atoms from Zn(C2H5)2 alone, in one dose after a long exposure of the clean face": [910, 15000, 140000, 880000, 1800000, 3600000, 6300000], "still_changing_in_the_last_cycle": "275 °C", "C left in broken ligands by its first dose": [12, 12, 12, 12, 12, 8.2, 9.5]}, "optB88-vdW": {"outcomes": {"50 to 75 °C": "the cycles deposit an excess of the co-reactant's metal, with solid C favoured; the co-reactant by itself, from the clean face, goes on depositing its own metal", "100 to 650 °C": "no growth of Co, with solid C favoured"}, "°C": [100, 150, 200, 250, 300, 350, 400], "Co in a cycle": [0, 0, 0, 0, 0.11, 0.12, 0.077], "Co from the precursor alone, with no sink for its carbon": [0, 0, 0, 0.02, 0, 0, 0], "Co from the precursor alone, if its residues can form solids, and its carbon graphite, with no barrier": [0, 0, 0, 0.052, 0.79, 2.6, 14], "still_changing_in_the_last_cycle": "75 °C", "C left in broken ligands by its first dose": [12, 12, 12, 12, 10, 11, 14], "at_400_°C_where_the_cycles_give_no_growth": {"left_on_each_nm2": {"C*": 13, "C2*": 0.29}, "most_limiting_step": "C2H2* → C2H2(g), in the dose and purge of Zn(C2H5)2. Its barrier on the bare face is 2.76 eV. Made ten times faster both ways, it raises the growth a few cycles later from 0.077 to 0.22, the most of 40 tried that pile up no residue. Over the last 20 of 200 more cycles the mean growth is 0.22 with that haste, and 0.077 without."}}, "RPBE": {"outcomes": {"50 to 650 °C": "no growth of Co, with solid C favoured"}, "°C": [100, 150, 200, 250, 300, 350, 400], "Co in a cycle": [0, 0, 0, 0, 0, 0, 0], "Co from the precursor alone, with no sink for its carbon": [0, 0, 0, 0, 0, 0, 0], "Co from the precursor alone, if its residues can form solids, and its carbon graphite, with no barrier": [0, 0, 0, 0, 0, 0, 0], "C left in broken ligands by its first dose": [0, 0, 0, 0, 0, 0, 0], "at_400_°C_where_the_cycles_give_no_growth": {"left_on_each_nm2": {"C*": 2.7, "C2*": 2.6}}}, "rev-vdW-DF2, if every adsorbate crowds every other": {"50 to 75 °C": "no growth of Co", "100 to 650 °C": "no growth of Co, with solid C favoured"}}, "one_simulated_cycle": {"about": "Cycle 3 of rev-vdW-DF2's simulation at 400 °C, on each nm². Only the largest amounts are given.", "doses": [{"dose": "Co(Me-amd)2", "gases_given_off_less_taken_up": {}, "left_after_its_purge": {"C*": 14}}, {"dose": "Zn(C2H5)2", "gases_given_off_less_taken_up": {"C2H4(g)": 4900000, "H2(g)": 2500000, "Zn(C2H5)2(g)": -2400000, "Zn(g)": 2400000, "C2H2(g)": 18000, "C2H6(g)": 1800, "CH4(g)": 0.053}, "left_after_its_purge": {"C*": 14}}]}, "simulated_window_up_to_400_°C": {"rev-vdW-DF2": "none", "r²SCAN+rVV10": "none", "optB88-vdW": "none", "RPBE": "none", "agreement": "No functional has one.", "rev-vdW-DF2, if every adsorbate crowds every other": "none", "rev-vdW-DF2, if the steps whose tops weren't found have no barrier": "none"}}